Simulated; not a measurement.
{"title": "Selective deposition: Ru(EtCp)₂ [bis(ethylcyclopentadienyl)ruthenium] on a layer of the inhibitor BuNH₂ [butylamine] on bare Ru(0001)", "layer": {"each_molecule_binds_by": "BuNH₂ → C₄H₁₀N* + ½ H₂", "molecules_in_the_full_cell": 4, "molecules_per_nm2": 2.5, "note": "The layer is taken as given here, whether or not it would form and last at a process's temperature."}, "notation": "A star marks what is bound to the surface, and an inhibitor's group is written as its formula in square brackets.", "series": [{"series": "Selective deposition: Ru(EtCp)₂ [bis(ethylcyclopentadienyl)ruthenium] on a layer of BuNH₂ [butylamine] on each surface", "what_changes": "the surface"}, {"series": "Selective deposition: each precursor on a layer of BuNH₂ [butylamine] on bare Ru(0001)", "what_changes": "the precursor"}, {"series": "Selective deposition: Ru(EtCp)₂ [bis(ethylcyclopentadienyl)ruthenium] on a layer of each inhibitor on bare Ru(0001)", "what_changes": "the inhibitor"}], "method": {"slab": "The slab was cut from the bulk crystal, with 4 atomic layers. The lowest 2 are held at the bulk's places. Its pattern was then repeated in a wider cell. Learned potentials proposed the layer's packing. For this record DFT relaxed all but the 50 held atoms of the slab's 160 (Ru₁₀₀C₁₆H₄₀N₄), in a periodic cell of 13.49 by 13.49 Å at 120° (1.57 nm²) that is 30 Å high. Those atoms and that height are the full layer's.", "dft": "Plane-wave PAW DFT, with a cutoff of 510 eV (around which the plane waves fade out), a 2×2 mesh of k-points shifted from Γ by 0.5 and 0.5 of a step, Gaussian smearing of 0.2 eV and a dipole correction. Each gas is one molecule in a box, at the same cutoff. Structures were converged on r²SCAN+rVV10's own forces, to 0.05 eV/Å, or at worst 0.1, unless a doubt says otherwise, by our optimiser, in which a learned potential only chooses the next point. Each energy is then a single point with a search for lower electronic states, magnetic ones included. The values in optB88-vdW and rev-vdW-DF2 are such single points on r²SCAN+rVV10's structures, and not those methods' own minima or saddles.", "search": "The structures were proposed by the potential PET-MAD (PET-MAD-S 1.6, learned from r²SCAN without spin), with D3(BJ) added. For binding, the whole precursor was dropped on the layer from up to 30 starts, and the lowest were briefly annealed with the layer. A reaction's own start counts as bound too, unless the potential's way in to it has a hump that would hinder it. A lower start behind such a hump is noted, or listed as a reaction if it binds by over 1.8 eV. Each search's energies count from the lowest, in DFT, of a few forms of the layer alone, among them any lower one that it had itself made. These reactions were searched, unless a note says otherwise: the sort that is fastest on the clean face and up to two others, at the roomiest places that the layer leaves, and the likeliest of a few sorts of attack on the inhibitor. For each, the precursor was lowered into the layer from up to 30 starts, held with its bonds half made, and annealed. The lowest structures were climbed to saddles, or scanned along those bonds. Where the top was low, the precursor was also drawn back out by stages, to look for a higher point on its way in. DFT then converged the best path's top and its products, but didn't follow the path between them. A saddle has a negative curvature in DFT along the reacting bonds, and may have soft unstable motions besides. Where none was reached, the top is a structure that springs held, without the springs' energy, which can lie above or below the true saddle. Where the way in has a top too, the values are for the one whose free energy at 500 K is estimated to be higher, and each rate takes whichever is higher by its own method and temperature. A second learned potential also annealed some of the best structures, and its structure is used where DFT found that clearly lower. Where that had lowered a saddle much, its products were also relaxed from there, and are given if they're clearly lower. A lower pose or path, or another reaction altogether, may exist.", "warnings": "The optimiser's points go through the program's interface for dynamics, which can warn of a trajectory's energy whenever the search jumps to an unrelated structure. A real change of electronic state at a given structure shows against its single point, and is then listed as a doubt.", "states": "All of these are r²SCAN+rVV10's, unless a key names another method. An atom's number is its place in the cell, and a bonded neighbour is any atom within about 1.3 times the sum of the covalent radii, which at a saddle can be a mere contact. Energies count from the surface before the step, with any arriving gas far away. The dipole is the whole cell's, and is positive where its positive end is on top. The room above a site is the mean distance to the inhibitors' nearest heavy atom from points 1.5, 3 and 4.5 Å above it, each counted up to 6 Å. Positions are those of the precursor and the atoms that hold it, with the vacuum along +z.", "rates": "Rates are by transition-state theory, from each named method's energies on r²SCAN+rVV10's structures, with a value for each temperature. The spread is the range of the methods' logarithms. rev-vdW-DF2 and optB88-vdW are close kin, so their agreement shows little. Gases are ideal, with their translation, rigid rotation, symmetry number and spin. Estimated vibrations come from a rule of ours, which turns a gas's rigid motions into soft vibrations and is fitted to calculated ones, so their prefactors are only typical ones. On 919 calculated states, most of them outside that fit, it misses the free energy's thermal part by 12% on average (about 13-fold in a rate at 280 °C), and by far more with bulky ligands, so it's shifted to match a like calculated state where there is one. For a bulky precursor that is bonded or reacting on an insulator's layer, that shift instead comes from fits of ours to how tightly its structure is held, made on about 4,000 calculated states. With each face left out in turn, they miss those states' thermal part by 5% on average (about threefold in a rate at 250 °C). They're less sure in the most crowded states, and at a top that is no saddle. On a conductor's layer the same fits are used, and are less sure, since they were made on insulators. They're corrected there by half of their mean miss on the clean face, for that precursor or else for others. Every site is taken to cover 0.2 nm², to match the calculated one, to ignore its neighbours and to trap each molecule that strikes it while it's empty. Desorption follows from that by detailed balance. “At once” marks a constant over kT/h, about 10¹³ s⁻¹, where this theory fails and no spread is given. A reaction's rate is how fast an unreacted site is converted for good, if that were its only reaction. A product can fall back until its by-product leaves, or until a further step uses it up, which is assumed to take a second. Only the time that a site spends unreacted is counted, so a rate can exceed that step's. An H atom that splits off an arriving molecule on a metal is assumed not to return. The rate includes the wait for a molecule, so it can't exceed the collisions, and methods that all reach that limit may still differ on the barrier. Tunnelling, other conformers and a weakly bound molecule's free gliding are left out, so the spread isn't the whole error. These are single steps on an ideal face, and not rates of growth."}, "known_errors": ["This method's transition states missed our check against measurements: r²SCAN+rVV10 put 18 of 19, mostly of small molecules on silicon and metals, lower against the gas than experiments do, and was off by 0.38 eV on average (76% of their mean size, or 3.7 decades in a rate at 250 °C), and rev-vdW-DF2 by 0.30 eV (59%). A second check judged r²SCAN+rVV10's mean errors by pass marks that we fixed beforehand. Its measurements are mostly of small molecules, and its desorptions mostly of weakly bound ones, near 200 K. The 55 free-energy barriers to desorption from metals were 22% off, mostly too high, which passes, but is no better than guessing one value for all (rev-vdW-DF2 was 30% off, mostly too low, and misses). Without Au and Ag r²SCAN+rVV10's error is 32%, which would miss. The 31 on bare oxides and graphite were 18% off, which passes (rev-vdW-DF2 was 29% off, and misses). The 20 prefactors of desorption were 1.5 decades off, mostly too high, which only just passes, but is no better than guessing one value for all. The 16 free-energy barriers to a first reaction on metals were 26% off, mostly too low, which misses (rev-vdW-DF2 was 26% off, mostly too low, and misses). The 14 free-energy barriers to a layer's decomposition on metals were 51% off, mostly too high, which misses, and is no better than guessing one value for all (rev-vdW-DF2 was 50% off, and misses). The worst was four times too high, in a perfect layer that left its fragments no free site, and 3 more layers gave no value. The 10 chances that a precursor reacts at a collision were 4.2 decades off, too high in 8, which misses, and is no better than guessing one value for all (rev-vdW-DF2 was 4.0 decades off, too high in 8, and misses). About half of those references are our estimates from the dose that saturates a face, whereas the calculation is for its best site. The 12 chances that H₂ or CH₄ reacts at a collision with a metal were 1.6 decades off, too high in 12, which passes (rev-vdW-DF2 was 1.0 decades off, too high in 10, and passes). The 43 full layers' densities were 27% off, which misses. On metals the outcome was right for 42 of 43 molecules that react on heating, and 18 of 27 that leave whole, which misses. Another 5 of its slowest cases hadn't ended. No rate was checked for a precursor of Mo, Ru or Hf, on a native oxide, or for any precursor on a layer.", "The layer is one packing in a small periodic cell, on an ideal slab, and a missing molecule repeats in every cell. A real layer has a range of gaps, and boundaries and dirt, and can spread aside to make room. A co-reactant can also change it, as by hydrolysing a silane's remaining ligands. So these numbers don't say whether a real film grows. No barrier in a layer has been checked against a measurement.", "Forty cases on layers were searched again, from another seed and with twice the effort. In r²SCAN+rVV10, 76 bound states moved by 0.06 eV on average (5% of the binding), and three were lower by 0.2 to 0.9 eV. 126 reactions' tops moved by 0.15 eV (13% of their mean distance from the gas's level): 12 were lower by 0.2 to 1.3 eV, and 14 higher by 0.2 to 1.0. So the fastest rate at 250 °C moved over a hundredfold on 17 of 75 faces. Both searches share their potentials and their rules for sites, and can miss the same path.", "Outside the rates, energies are electronic ones, extrapolated to no smearing, with no zero-point, thermal or entropy terms and no spin–orbit coupling. They hold for this slab and coverage, and the slab's size wasn't varied for this case.", "These are calculated steps on ideal slabs, and no forecast of whether or where a film grows, even where the methods agree. A rule that we built on such steps called 22 of 50 published cases of selective deposition rightly (44%), where always saying “no selectivity” gets 25."], "on_the_full_layer": {"the_layer_alone": {"room_above_the_roomiest_site_Å": 3.1, "work_function_eV": 3.01, "dipole_e_Å": 1.87}, "binding": {"value": {"quantity": "adsorption energy of the whole precursor, which is negative where it binds", "eV": {"r²SCAN+rVV10": -0.91, "optB88-vdW": -1.04, "rev-vdW-DF2": -0.76}, "agreement": "The slab's 3 methods with dispersion agree on the sign, and span 0.28 eV, or 31% of r²SCAN+rVV10's value."}, "held_by": "no bond or hydrogen bond, going by distances", "shortest_distances_Å": {"its H to an inhibitor's H": 2.05}, "height_of_its_Ru_above_the_undisturbed_layer's_highest_heavy_atom_Å": 2.1, "bader_charge_of_the_bound_molecule_e": -0.02}, "reactions": [{"sort": "scission of one of its C–H bonds", "equation": "Ru(EtCp)₂ → C₁₄H₁₇Ru* + H*, by C–H scission", "outcome": "DFT converged a saddle. On the way in between the inhibitors, the potential found no hump that lay above both its own top of the reaction and a level 1.1 eV under the gas.", "doubts": ["Some of these results are doubtful; see the notes after them."], "values": [{"quantity": "energy of the saddle, from the layer and the gas apart", "eV": {"r²SCAN+rVV10": 0.18, "optB88-vdW": 0.31, "rev-vdW-DF2": 0.43}, "agreement": "The slab's 3 methods with dispersion agree on the sign, and span 0.25 eV, or 139% of r²SCAN+rVV10's value."}, {"quantity": "barrier, from the bound precursor to the saddle", "eV": {"r²SCAN+rVV10": 1.09, "optB88-vdW": 1.35, "rev-vdW-DF2": 1.19}, "agreement": "The slab's 3 methods with dispersion span 0.26 eV, or 24% of r²SCAN+rVV10's value."}, {"quantity": "that top less the same reaction's on the clean face, each from its own reactants apart, in its own cell and at its own best site, which needn't be the same one", "eV": {"r²SCAN+rVV10": 3.13, "optB88-vdW": 2.71, "rev-vdW-DF2": 2.95}, "agreement": "The slab's 3 methods with dispersion agree on the sign, and span 0.42 eV, or 13% of r²SCAN+rVV10's value."}, {"quantity": "reaction energy with all the products on the surface, from the layer and the gas apart", "eV": {"r²SCAN+rVV10": -0.7, "optB88-vdW": -0.5, "rev-vdW-DF2": -0.37}, "agreement": "The slab's 3 methods with dispersion agree on the sign, and span 0.33 eV, or 47% of r²SCAN+rVV10's value."}], "states": [{"state": "the reaction's top", "energy_eV": 0.18, "lengths_Å": {"C167–H176": 1.48, "H176–Ru90": 1.75, "C167–Ru90": 2.24}, "height_of_its_Ru_above_the_undisturbed_layer's_highest_heavy_atom_Å": 0.2, "bonded_neighbours_Å": {"Ru90": "H176 1.75, C167 2.24, 9 Ru at 2.69 to 2.78", "C167": "C168 1.44, C166 1.44, Ru90 2.24, Ru161 2.40", "H176": "Ru90 1.75, Ru85 2.00"}, "bader_charges_e": {"Ru90": 0.08, "C167": -0.25, "H176": -0.02}, "work_function_eV": 2.76, "dipole_e_Å": 2.08}, {"state": "the products on the surface", "energy_eV": -0.7, "lengths_Å": {"C167–H176": 3.94, "H176–Ru90": 4.24, "C167–Ru90": 2.16}, "height_of_its_Ru_above_the_undisturbed_layer's_highest_heavy_atom_Å": 0.1, "bonded_neighbours_Å": {"Ru90": "C167 2.16, 9 Ru at 2.65 to 2.78", "C167": "C168 1.44, C166 1.45, Ru90 2.16, Ru161 2.44", "H176": "Ru82 1.85, Ru77 1.89, Ru81 1.95"}, "bader_charges_e": {"Ru90": 0.12, "C167": -0.28, "H176": -0.32}, "work_function_eV": 2.91, "dipole_e_Å": 1.94}], "positions_Å": {"the reaction's top": "Ru85 0.01 3.09 12.29; Ru90 -1.35 5.40 12.50; Ru161 -0.70 4.30 16.85; C162 -2.80 4.39 16.56; C163 -2.31 5.72 16.81; C164 -2.74 6.66 17.89; C165 -3.48 5.99 19.04; C166 -1.43 6.04 15.71; C167 -1.50 5.01 14.70; C168 -2.24 3.95 15.32; H169 -3.49 3.84 17.18; H170 -1.87 7.21 18.27; H171 -3.39 7.42 17.44; H172 -3.73 6.71 19.82; H173 -2.88 5.19 19.49; H174 -4.42 5.54 18.69; H175 -0.91 6.98 15.60; H176 -0.64 4.34 13.70; H177 -2.43 2.99 14.84; C178 1.35 4.37 17.72; C179 0.39 4.65 18.74; C180 0.32 5.85 19.62; C181 0.93 7.11 19.00; C182 -0.45 3.49 18.83; C183 0.00 2.51 17.89; C184 1.11 3.07 17.20; H185 2.15 5.03 17.41; H186 -0.72 6.03 19.89; H187 0.84 5.62 20.56; H188 0.47 7.33 18.04; H189 2.00 6.99 18.84; H190 0.79 7.97 19.66; H191 -1.28 3.37 19.52; H192 -0.43 1.53 17.75; H193 1.71 2.57 16.45"}, "notes_on_the_results": {"doubts": ["Its saddle wasn't followed down to the reactants and the products."]}}, {"sort": "an attack at the inhibitor's own N–H", "equation": "[C₄H₉N]H* + Ru(EtCp)₂ → [C₄H₉N]Ru(EtCp)* + EtCpH"}], "not_searched": ["The clean face's reaction Ru(EtCp)₂ → Ru(EtCp)* + EtCp* wasn't searched here."], "rates": {"celsius": [150, 250, 350], "gas_pressure_Pa": 10, "log10_collisions_with_a_site_per_second": [4.2, 4.1, 4.1], "the_whole_molecule": {"vibrations": "estimated", "entropy_of_adsorption_J_per_mol_K_at_250_C_and_1_bar": -198, "desorption": {"log10_prefactor_per_second_at_250_C": 18.2, "arrhenius_activation_energy_eV_at_250_C": {"r²SCAN+rVV10": 0.79, "rev-vdW-DF2": 0.64, "optB88-vdW": 0.93}, "log10_rate_constant_per_second": {"r²SCAN+rVV10": [8.8, 10.6, 11.8], "rev-vdW-DF2": [10.6, 12.0, 13.0], "optB88-vdW": [7.2, 9.3, 10.7], "spread": [3.4, 2.7, 2.3]}}, "log10_share_of_sites_taken_if_it_did_not_react": {"r²SCAN+rVV10": [-4.6, -6.5, -7.7], "rev-vdW-DF2": [-6.4, -7.9, -8.9], "optB88-vdW": [-3.0, -5.2, -6.6], "spread": [3.4, 2.7, 2.3]}}, "reactions": [{"equation": "Ru(EtCp)₂ → C₁₄H₁₇Ru* + H*, by C–H scission", "note": "By r²SCAN+rVV10 at 150 °C its H could return within a second, so its rate holds only if that H is carried off.", "vibrations": "estimated", "over_its_transition_state_from_the_bound_molecule": {"log10_prefactor_per_second_at_250_C": 12.1, "arrhenius_activation_energy_eV_at_250_C": {"r²SCAN+rVV10": 0.87, "rev-vdW-DF2": 0.97, "optB88-vdW": 1.14}, "log10_rate_constant_per_second": {"r²SCAN+rVV10": [1.8, 3.7, 5.1], "rev-vdW-DF2": [0.6, 2.8, 4.3], "optB88-vdW": [-1.4, 1.2, 2.9], "spread": [3.2, 2.5, 2.2]}}, "log10_reverse_rate_constant_per_second": {"r²SCAN+rVV10": [2.7, 4.6, 5.9], "rev-vdW-DF2": [3.6, 5.3, 6.5], "optB88-vdW": [3.4, 5.2, 6.4], "spread": [0.9, 0.7, 0.6]}, "log10_chance_that_a_colliding_molecule_reacts_before_it_leaves": {"r²SCAN+rVV10": [-7.0, -6.9, -6.7], "rev-vdW-DF2": [-10.0, -9.3, -8.8], "optB88-vdW": [-8.6, -8.2, -7.8], "spread": [3.0, 2.4, 2.1]}, "log10_rate_per_site_per_second_if_it_were_the_only_reaction": {"r²SCAN+rVV10": [-2.8, -2.7, -2.6], "rev-vdW-DF2": [-5.8, -5.2, -4.7], "optB88-vdW": [-4.4, -4.0, -3.7], "spread": [3.0, 2.5, 2.1]}}, {"equation": "[C₄H₉N]H* + Ru(EtCp)₂ → [C₄H₉N]Ru(EtCp)* + EtCpH, where the inhibitor's group is in square brackets", "vibrations": "estimated", "over_its_transition_state_from_the_bound_molecule": {"log10_prefactor_per_second_at_250_C": 13.3, "log10_rate_constant_per_second": {"r²SCAN+rVV10": [-19.9, -13.6, -9.3], "rev-vdW-DF2": [-18.1, -12.1, -8.0], "optB88-vdW": [-16.8, -11.1, -7.2], "spread": [3.1, 2.5, 2.1]}}, "log10_rate_per_site_per_second_if_it_were_the_only_reaction": {"r²SCAN+rVV10": [-24.5, -20.1, -17.0], "rev-vdW-DF2": [-24.4, -20.0, -16.9], "optB88-vdW": [-19.8, -16.3, -13.8], "spread": [4.7, 3.8, 3.2]}}]}}, "on_the_layer_with_one_molecule_missing": {"the_layer_alone": {"room_above_the_roomiest_site_Å": 3.9, "work_function_eV": 3.27, "dipole_e_Å": 1.65}, "binding": {"value": {"quantity": "adsorption energy of the whole precursor, which is negative where it binds", "eV": {"r²SCAN+rVV10": -1.57, "optB88-vdW": -1.21, "rev-vdW-DF2": -1.16}, "agreement": "The slab's 3 methods with dispersion agree on the sign, and span 0.41 eV, or 26% of r²SCAN+rVV10's value."}, "held_by": "bonding of its Ru to the face's Ru and bonding of its C to the face's Ru", "shortest_distances_Å": {"its C to the face's Ru": 2.11, "its Ru to the face's Ru": 2.59}, "height_of_its_Ru_above_the_undisturbed_layer's_highest_heavy_atom_Å": -2.1, "bader_charge_of_the_bound_molecule_e": -0.62}, "reactions": [{"sort": "scission of one of its C–H bonds", "equation": "Ru(EtCp)₂ → C₁₄H₁₇Ru* + H*, by C–H scission", "outcome": "DFT converged a saddle.", "doubts": ["Some of these results are doubtful; see the notes after them."], "values": [{"quantity": "energy of the saddle, from the layer and the gas apart", "eV": {"r²SCAN+rVV10": -1.33, "optB88-vdW": -1.02, "rev-vdW-DF2": -1.01}, "agreement": "The slab's 3 methods with dispersion agree on the sign, and span 0.32 eV, or 24% of r²SCAN+rVV10's value."}, {"quantity": "barrier, from the bound precursor to the saddle", "eV": {"r²SCAN+rVV10": 0.24, "optB88-vdW": 0.19, "rev-vdW-DF2": 0.14}, "agreement": "The slab's 3 methods with dispersion span 0.10 eV, or 42% of r²SCAN+rVV10's value."}, {"quantity": "that top less the same reaction's on the clean face, each from its own reactants apart, in its own cell and at its own best site, which needn't be the same one", "eV": {"r²SCAN+rVV10": 1.62, "optB88-vdW": 1.38, "rev-vdW-DF2": 1.5}, "agreement": "The slab's 3 methods with dispersion agree on the sign, and span 0.24 eV, or 15% of r²SCAN+rVV10's value."}, {"quantity": "reaction energy with all the products on the surface, from the layer and the gas apart", "eV": {"r²SCAN+rVV10": -2.84, "optB88-vdW": -2.45, "rev-vdW-DF2": -2.45}, "agreement": "The slab's 3 methods with dispersion agree on the sign, and span 0.39 eV, or 14% of r²SCAN+rVV10's value."}], "states": [{"state": "the reaction's top", "energy_eV": -1.33, "lengths_Å": {"C147–H154": 1.43, "H154–Ru89": 1.7, "C147–Ru89": 2.1}, "height_of_its_Ru_above_the_undisturbed_layer's_highest_heavy_atom_Å": -2.0, "bonded_neighbours_Å": {"Ru89": "H154 1.70, C147 2.10, 9 Ru at 2.65 to 2.73", "C147": "C148 1.44, C153 1.45, Ru89 2.10, Ru146 2.23", "H154": "Ru89 1.70"}, "bader_charges_e": {"Ru89": 0.09, "C147": -0.26, "H154": -0.01}, "work_function_eV": 2.92, "dipole_e_Å": 1.94}, {"state": "the products on the surface", "energy_eV": -2.84, "lengths_Å": {"C147–H154": 3.92, "H154–Ru89": 1.83, "C147–Ru89": 2.86}, "height_of_its_Ru_above_the_undisturbed_layer's_highest_heavy_atom_Å": -2.1, "bonded_neighbours_Å": {"Ru89": "H154 1.83, C148 2.22, C151 2.30, 9 Ru at 2.71 to 2.84", "C147": "C153 1.47, C148 1.49, Ru146 2.04, Ru93 2.09", "H154": "Ru85 1.83, Ru89 1.83, Ru90 1.87"}, "bader_charges_e": {"Ru89": 0.18, "C147": -0.28, "H154": -0.27}, "work_function_eV": 2.98, "dipole_e_Å": 1.89}], "positions_Å": {"the reaction's top": "Ru89 1.35 5.42 12.39; Ru92 5.36 7.76 12.51; Ru96 6.76 10.10 12.32; Ru97 3.98 10.13 12.32; Ru146 3.46 6.87 14.67; C147 1.86 5.33 14.43; C148 1.51 6.24 15.49; C149 0.21 6.95 15.64; C150 -0.89 5.99 16.10; C151 2.51 6.11 16.51; C152 3.45 5.11 16.12; C153 3.04 4.61 14.86; H154 0.76 4.67 13.80; H155 -0.09 7.39 14.68; H156 0.30 7.77 16.36; H157 -0.59 5.47 17.02; H158 -1.81 6.53 16.30; H159 -1.08 5.23 15.33; H160 2.53 6.66 17.44; H161 4.31 4.79 16.68; H162 3.51 3.77 14.35; C163 4.55 8.13 15.86; C164 3.51 9.00 15.35; C165 2.33 9.48 16.15; C166 2.54 10.82 16.85; C167 4.15 9.96 14.41; C168 5.49 9.40 14.10; C169 5.61 8.16 14.87; H170 4.69 7.77 16.87; H171 2.07 8.73 16.90; H172 1.47 9.55 15.47; H173 3.43 10.79 17.49; H174 2.68 11.64 16.15; H175 1.68 11.06 17.48; H176 4.10 10.98 14.76; H177 6.39 10.08 14.22; H178 6.57 7.71 15.06"}, "notes_on_the_results": {"doubts": ["Its saddle wasn't followed down to the reactants and the products.", "Its own way in had a hump, which isn't counted, since in the learned potential another pose gets to the face more easily. No path between the two was searched.", "The search moved inhibitors by up to 1.6 Å across the face, and the energies include that. No barrier to those moves was calculated, so the layer may block more than this shows."]}}, {"sort": "an attack at the N that anchors the inhibitor, with a ligand going to the face's Ru", "equation": "[C₄H₁₀N]* + Ru(EtCp)₂ → EtCp* + [C₄H₁₀N]Ru(EtCp)*", "outcome": "Its products didn't keep their bonds as DFT relaxed them."}], "not_searched": ["The clean face's reaction Ru(EtCp)₂ → Ru(EtCp)* + EtCp* wasn't searched here."], "rates": {"celsius": [150, 250, 350], "gas_pressure_Pa": 10, "log10_collisions_with_a_site_per_second": [4.2, 4.1, 4.1], "the_whole_molecule": {"vibrations": "estimated", "entropy_of_adsorption_J_per_mol_K_at_250_C_and_1_bar": -226, "desorption": {"log10_prefactor_per_second_at_250_C": 19.7, "arrhenius_activation_energy_eV_at_250_C": {"r²SCAN+rVV10": 1.53, "rev-vdW-DF2": 1.12, "optB88-vdW": 1.17}, "log10_rate_constant_per_second": {"r²SCAN+rVV10": [1.5, 5.0, 7.4], "rev-vdW-DF2": [6.4, 9.0, 10.7], "optB88-vdW": [5.7, 8.4, 10.2], "spread": [4.9, 4.0, 3.3]}}, "log10_share_of_sites_taken_if_it_did_not_react": {"r²SCAN+rVV10": [0.0, -0.9, -3.3], "rev-vdW-DF2": [-2.2, -4.8, -6.6], "optB88-vdW": [-1.5, -4.3, -6.1], "spread": [2.2, 3.9, 3.3]}}, "reactions": [{"equation": "Ru(EtCp)₂ → C₁₄H₁₇Ru* + H*, by C–H scission", "vibrations": "estimated", "over_its_transition_state_from_the_bound_molecule": {"log10_prefactor_per_second_at_250_C": 12.7, "arrhenius_activation_energy_eV_at_250_C": {"r²SCAN+rVV10": 0.12, "rev-vdW-DF2": 0.02, "optB88-vdW": 0.07}, "log10_rate_constant_per_second": {"r²SCAN+rVV10": [11.3, 11.5, 11.7], "rev-vdW-DF2": [12.4, 12.5, 12.5], "optB88-vdW": [11.8, 12.0, 12.1], "spread": [1.1, 1.0, 0.8]}}, "log10_reverse_rate_constant_per_second": {"r²SCAN+rVV10": [-6.1, -2.7, -0.4], "rev-vdW-DF2": [-5.3, -2.0, 0.1], "optB88-vdW": [-5.2, -2.0, 0.2], "spread": [0.9, 0.7, 0.6]}, "log10_chance_that_a_colliding_molecule_reacts_before_it_leaves": {"r²SCAN+rVV10": [0.0, 0.0, 0.0], "rev-vdW-DF2": [0.0, 0.0, 0.0], "optB88-vdW": [0.0, 0.0, 0.0], "spread": [0.0, 0.0, 0.0]}, "log10_rate_per_site_per_second": {"r²SCAN+rVV10": [4.2, 4.1, 4.1], "rev-vdW-DF2": [4.2, 4.1, 4.1], "optB88-vdW": [4.2, 4.1, 4.1], "spread": [0.0, 0.0, 0.0]}}]}}, "run_times": ["annealing of the layer with the learned potential PET-MAD and D3(BJ), 2 runs (145 to 160 atoms): 325 to 338 s each on 16 vCPUs (AMD EPYC).", "search for the precursor's poses on the layer with the learned potential PET-MAD and D3(BJ), 2 runs (178 to 193 atoms): 657 to 712 s each on 16 vCPUs (AMD EPYC).", "search for the precursor's reaction in the layer with the learned potential PET-MAD and D3(BJ), 4 runs (178 to 193 atoms): 1,526 to 3,633 s each on 16 vCPUs (AMD EPYC).", "r²SCAN+rVV10 relaxation of a molecule in the DFT code, with the learned potential PET-MAD choosing the steps (33 atoms): 253 s on 16 vCPUs (AMD EPYC).", "r²SCAN+rVV10 single point of a molecule in the DFT code, with a search for lower electronic states (33 atoms): 33 s on 16 vCPUs (AMD EPYC).", "r²SCAN+rVV10 relaxation, with the learned potential PET-MAD choosing the steps, 22 runs (145 to 193 atoms): 78 to 8,832 s each on 16 vCPUs (AMD EPYC, Intel Xeon).", "anneals by molecular dynamics, and relaxations with a learned potential, and not DFT, 7 runs (178 to 193 atoms): 78 to 270 s each on one shared H100.", "r²SCAN+rVV10 single point, with a search for lower electronic states, 12 runs (145 to 193 atoms): 1,661 to 5,952 s each on 16 vCPUs (AMD EPYC, Intel Xeon).", "r²SCAN+rVV10 search for a saddle in the DFT code, with the learned potential PET-MAD choosing the steps, 6 runs (178 to 193 atoms): 436 to 3,331 s each on 16 vCPUs (AMD EPYC, Intel Xeon).", "r²SCAN+rVV10 relaxation of a molecule in the DFT code, with the learned potential PET-MAD choosing the steps (17 atoms): 179 s on 8 vCPUs (Intel Xeon).", "r²SCAN+rVV10 single point of a molecule in the DFT code, with a search for lower electronic states (17 atoms): 286 s on 8 vCPUs (Intel Xeon).", "rev-vdW-DF2 single point, with a search for lower electronic states, 12 runs (145 to 193 atoms): 789 to 2,765 s each on 16 vCPUs (AMD EPYC, Intel Xeon).", "optB88-vdW single point, with a search for lower electronic states, 12 runs (145 to 193 atoms): 844 to 2,697 s each on 16 vCPUs (AMD EPYC, Intel Xeon).", "rev-vdW-DF2 single point of a molecule in the DFT code, with a search for lower electronic states (33 atoms): 31 s on 16 vCPUs (Intel Xeon).", "optB88-vdW single point of a molecule in the DFT code, with a search for lower electronic states (33 atoms): 23 s on 16 vCPUs (AMD EPYC).", "rev-vdW-DF2 single point of a molecule in the DFT code, with a search for lower electronic states (17 atoms): 34 s on 8 vCPUs (Intel Xeon).", "optB88-vdW single point of a molecule in the DFT code, with a search for lower electronic states (17 atoms): 35 s on 8 vCPUs (Intel Xeon)."]}